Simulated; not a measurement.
{"formula": "NbVO4", "space_group": "P2_1/c", "property": "orbital make-up of the electronic states", "method": {"name": "r²SCAN+U (U = 1 eV on V), with Löwdin's projections of the states", "program": "our DFT code", "known_error": "In our tests on eleven compounds of Cr to Ni, VASP's U, which acts on other orbitals than our DFT code's, gave the d states 1 to 9 points more of the valence edge, in one made the lowest empty state another band's, and moved the d states' centre up by up to 0.4 eV and the anion's p down by up to 0.6 in the five where those were compared, while another choice of orbitals often changes a share by 10 to 60% of itself."}, "notes": ["Our DFT code projects the states on free atoms' orbitals, made orthogonal by Löwdin's method, and our own script averages over energy, so counts and shares are approximate.", "A shell's centre is the mean energy of the middle 80% of its filled states, over all its element's atoms, and its marks are the means around their 10% and 90% points. Its count includes its share of the bonds, so a formally empty shell has one too.", "What a shell has below the lowest energy that is counted, as in the 2s bands of N, O and F, is left out, so its count can be short.", "Energies are from the valence-band top, and states are counted down to −12 eV. A shell may have gaps between its marks, so its centre is a mean and needn't be a level. Weight in a distant band can pull a mark far out, and the centre too.", "The U lowers the filled states of the shell that it acts on and raises the empty ones, so these figures depend on its size.", "The shares of the highest filled and the lowest empty state are means over any states that are degenerate with them. Those within 0.3 eV can differ, since a flatter band nearby can outweigh that state.", "The rest of the states lies in shells that aren't named, such as most elements' outer s, or in no orbital, as between the atoms. Most metals' empty p shells aren't projected on, so their neighbours' counts and shares take in part of that weight.", "The remaining notes are on the crystal's structure and ground state.", "In our tests on oxides, the gap in r²SCAN with a U missed measured ones by 0.5 eV on average, and was about as often too wide as too narrow.", "r²SCAN+U can choose the wrong magnetic order, or give one to a crystal that really has none."], "caution": "The crystal's structure or ground state is in some doubt; see the notes after the results.", "values": {"filled_shells": {"Nb 4d": {"electrons_per_atom": 2.4, "centre_eV": -5.6, "lower_mark_eV": -7.0, "upper_mark_eV": -3.1}, "V 3d": {"electrons_per_atom": 3.1, "centre_eV": -2.22, "lower_mark_eV": -5.8, "upper_mark_eV": -0.1}, "O 2p": {"electrons_per_atom": 4.9, "centre_eV": -4.18, "lower_mark_eV": -6.4, "upper_mark_eV": -2.4}}, "shares_within_0.3_eV_of_the_valence_band_top_percent": {"V 3d": 75, "O 2p": 19, "Nb 4d": 4, "the rest": 2}, "shares_within_0.3_eV_of_the_conduction_band_bottom_percent": {"Nb 4d": 53, "V 3d": 40, "O 2p": 6, "the rest": 1}, "shares_of_the_highest_filled_state_percent": {"V 3d": 69, "O 2p": 23, "Nb 4d": 7, "the rest": 1}, "shares_of_the_lowest_empty_state_percent": {"Nb 4d": 69, "V 3d": 27, "O 2p": 3, "the rest": 1}}, "structure": {"cell": {"a": 5.602, "b": 4.691, "c": 5.581, "beta": 114.42}, "sites": [["Nb", "2a", 0, 0, 0], ["V", "2d", 0.5, 0, 0.5], ["O", "4e", 0.1454, 0.203, 0.3412], ["O", "4e", 0.342, 0.6974, 0.6444]], "relaxed_in": "r²SCAN+U (U = 1 eV on V)", "starting_structure": "a calculated one from the Alexandria database"}, "ground_state": {"method": "r²SCAN+U", "program": "our DFT code", "energy_above_hull_meV_per_atom": 15, "magnetic_order": "antiferromagnetic"}, "notes_on_the_results": {"notes": ["The remaining notes are on the crystal's structure and ground state.", "The crystal lies 15 meV per atom above another structure of this formula, one from OQMD in space group C2/m.", "The electrons with a U may settle in several states, and this is the lowest that a search found in this cell."]}, "run_times": {"this_property": ["Our DFT code, r²SCAN+U single point with density of states (24 atoms, 108 k-points, 720-point k-mesh for the density of states, spin-polarised): 2.3 min on 16 vCPUs (AMD EPYC)."]}}